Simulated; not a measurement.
{"formula": "CrCl2", "space_group": "Pnnm", "property": "the formation energy and the cohesive energy", "method": {"name": "the RPA on formation and cohesion, starting from the crystal as relaxed in r²SCAN+U (U = 1 eV on Cr)", "program": "VASP 6.6.1", "as_run": ["VASP calculated the energy by the RPA, with exact exchange, on r²SCAN's orbitals, for the structure that r²SCAN+U relaxed, and moved no atom."], "by_quantity": ["formation energy: RPA; from antiferromagnetic bcc Cr and Cl₂ molecules", "cohesive energy: RPA"], "in_general": "Exact exchange plus correlation in the random-phase approximation (RPA), on r²SCAN's orbitals, for the relaxed crystal, its elements and most free atoms, without vibrations. It takes metals and magnets. In our tests it missed 41 measured formation enthalpies by 0.05 eV per atom on average, and r²SCAN by 0.07. Twelve light insulators' cohesive energies were 0.1 to 0.4 eV per atom below the measurements in Goldzak et al. (2022). VASP gives the exchange and correlation energies. In a second check, our DFT code repeats them for the crystal and most elements, but no free atom. Our own scripts combine and extrapolate runs with several cutoffs, k-meshes, boxes and frozen cores.", "caveats": ["In our tests on six magnetic compounds with O, S or F and no f element, VASP's RPA missed the measured formation enthalpies by 0.05 eV per atom on average (r²SCAN by 0.08), and bound NiO 0.12 too weakly.", "The error is judged from the changes with the k-mesh and from tests against a second program. The cohesive energy's error also has an allowance for the free atoms, which is largest, and partly a guess, for an open d shell. Both errors leave out the RPA's own error.", "The RPA's orbitals, r²SCAN's and not PBEsol's, were chosen here partly because they matched measured energies and volumes slightly better, in tests that may have included this crystal."]}, "notes": ["VASP calculated the energy by the RPA, with exact exchange, on r²SCAN's orbitals, for the structure that r²SCAN+U relaxed, and moved no atom.", "In our tests on six magnetic compounds with O, S or F and no f element, VASP's RPA missed the measured formation enthalpies by 0.05 eV per atom on average (r²SCAN by 0.08), and bound NiO 0.12 too weakly. Our DFT code's RPA bound NiO and MnO 0.03 and 0.09 more weakly than VASP's did, so a formation energy's error allows 0.03 eV for each μB.", "The error is judged from the changes with the k-mesh and from tests against a second program. The cohesive energy's error also has an allowance for the free atoms, which is largest, and partly a guess, for an open d shell. Both errors leave out the RPA's own error. The calculations went as far as 36 k-points for CrCl₂, with reduced cutoffs on the finest mesh."], "values": {"formation_energy_by_the_RPA_in_eV_per_atom": "-1.33 (from antiferromagnetic bcc Cr and Cl₂ molecules)", "cohesive_energy_by_the_RPA_in_eV_per_atom": 3.31}, "structure": {"cell": {"a": 6.046, "b": 6.71, "c": 3.472}, "sites": [["Cr", "2a", 0, 0, 0], ["Cl", "4g", 0.2765, 0.3607, 0]], "relaxed_in": "r²SCAN+U (U = 1 eV on Cr)", "starting_structure": "a measured one from the Crystallography Open Database"}, "notes_on_the_results": {"notes": ["Formation energy by the RPA: −1.33 ± 0.05 eV per atom, from antiferromagnetic bcc Cr (space group Im-3m) and Cl₂ molecules, whose energies were found beforehand. r²SCAN makes the moments of metallic Cr too large, so the magnetic part of its energy is the RPA's on PBEsol's orbitals, which in VASP lowers the metal's energy by 0.10 eV for each Cr atom. Solid Cr is as PBE relaxed it.", "r²SCAN+U itself gives a formation energy of −1.349 eV per atom, from Cr's fitted energy and Cl₂'s fitted energy.", "Cohesive energy by the RPA: 3.31 ± 0.07 eV per atom, from free atoms, without zero-point motion. For comparison, it gives 3.62 for antiferromagnetic bcc Cr and 1.16 for Cl₂ molecules, in eV per atom.", "On the same structure as the RPA, exact exchange alone gives 2.1 eV per atom.", "CrCl₂ was run with spin, in the magnetic order that it was relaxed in, and r²SCAN's orbitals give it up to 3.4 μB on an atom."], "on_the_method": {"uncertainty_of_the_calculation": {"formation energy": "0.05 eV per atom", "cohesive energy": "0.07 eV per atom"}}}, "run_times": {"this_calculation": ["Choice of k-meshes: 1 s on 4 vCPUs (AMD EPYC).", "VASP, r²SCAN ground state, 2 runs (12 atoms, spin-polarised): 68 s (2×2×2 k-mesh) and 9.6 min (6×6×6 k-mesh) on 16 vCPUs (AMD EPYC).", "VASP, RPA@r²SCAN total energy with its ground state (12 atoms, 2×2×2 k-mesh, 460 eV cutoff, all bands, 307 eV response cutoff, spin-polarised): 10 h on 32 vCPUs (AMD EPYC).", "VASP, RPA@r²SCAN total energy at reduced cutoffs with its ground state, 3 runs (12 atoms, 380 eV cutoff, bands to 170 eV, 116 eV response cutoff, spin-polarised): from 24 min (2×2×2 k-mesh) to 1.8 h (36 k-points) on 32 vCPUs (AMD EPYC), summing to 3.2 h.", "Together these used 436 vCPU-hours."]}}